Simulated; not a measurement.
{"formula": "Cs5PuO6", "space_group": "C2/m", "property": "magnetic ground state among collinear orders", "method": {"name": "r²SCAN", "program": "dft", "known_error": "On compounds of Ce, Yb and the actinides in our tests, it told rightly whether a magnet has a net moment or is an antiferromagnet in 29 of 41, and gave moments to 30 of 43 that have no magnetic order."}, "notes": ["The moments are spins alone, and a site's is that within a sphere whose radius is about 0.4 of its atom's shortest bond.", "A label such as O1 counts that element's sites, in the structure's order.", "The values with spin–orbit coupling rest on a further run, with no atom moved and the spins started along c. All the others leave it out. A small change in an actinide's spin doesn't show that the coupling matters little.", "A partly filled 5f shell has several states in r²SCAN, and a calculation can end in one that is up to 0.1 eV per atom above the lowest, with another gap and another ranking of the magnetic orders.", "The moments on plutonium are the spins alone, without the orbital moment, which opposes the spin and is usually as large or larger. The real moments on plutonium, and their order, may be quite different, or they may vanish.", "r²SCAN puts the filled 5f levels of plutonium too high and the empty ones too low, so the real gap may be much wider than r²SCAN's, as it was by 1.5 to 2 eV in our tests of three dioxides.", "With spin–orbit coupling a gap in r²SCAN is usually too narrow, so it needn't be nearer the real one than the gap without."], "caution": "Some of these results are doubtful; see the notes after them.", "structure": {"cell": {"a": 7.112, "b": 12.288, "c": 6.87, "beta": 109.9}, "sites": [["Cs", "2a", 0, 0, 0], ["Cs", "4g", 0, 0.3349, 0], ["Cs", "4h", 0, 0.1667, 0.5], ["Pu", "2d", 0, 0.5, 0.5], ["O", "4i", 0.3308, 0, 0.6867], ["O", "8j", 0.1762, 0.3847, 0.681]], "relaxed_in": "r²SCAN", "starting_structure": "a calculated one from the Alexandria database"}, "values": {"magnetic_order": "ferromagnetic", "kind_of_order_is_decided_in_this_method": false, "net_moment_μB_per_formula_unit": 1.0, "magnetisation_T": 0.041, "site_moments_μB": {"Pu": 1.21, "O1": -0.07, "O2": -0.07}, "with_spin_orbit": {"sizes_of_spin_moments_μB": {"Pu": 1.11}, "net_spin_moment_μB_per_formula_unit": 0.96}, "without_it_on_the_same_k_points": {"sizes_of_spin_moments_μB": {"Pu": 1.21}, "net_spin_moment_μB_per_formula_unit": 1.0}}, "ground_state": {"method": "r²SCAN", "program": "dft", "energy_above_hull_meV_per_atom": 0}, "notes_on_the_results": {"notes": ["The lowest orders that were compared lie within 1 meV per magnetic atom of each other, so in this method the crystal would order only below about 10 K, if at all, unless other pairs of spins couple more strongly.", "The magnetic order is undecided, since the lowest states are too close to rank with confidence. One of them has opposed spins and no net moment, and the values are for another.", "This is the lowest state found from seven collinear starts. With the full k-points, and relaxed only where that promised a gain, the best other state, in which the share of Pu–Pu pairs that are opposed is all at 6.87 Å and none at 7.10 Å, lies within 0.1 meV per Pu of it."]}}